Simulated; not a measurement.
{"formula": "GaAsS4", "space_group": "P2_1/c", "property": "relaxed structure and formation energy", "method": {"name": "r²SCAN+rVV10", "program": "dft", "known_error": "On layered crystals in our tests, it missed measured formation enthalpies by 0.08 eV per atom and volumes by 1.9% on average. Its competing phases and elements may have used any of our builds. Put on one zero, their energies agreed within 0.13 meV per atom in nine of ten, but about one magnetic run in fifty ended in another state."}, "notes": ["A learned potential took the relaxation's first steps, and DFT finished it. No distortion of lower symmetry was looked for, except any that an order of spins or orbitals brings, so the crystal may be unstable against one.", "The hull is built from a list of measured and predicted phases of these elements, in the same method. Most of those were relaxed by a learned potential and then loosely by DFT, which in a few left the potential's cell as it was.", "A label such as S1 counts that element's sites, in the structure's order.", "Our list of phases has no other structure of this formula, so none was compared.", "The gap in r²SCAN+rVV10 is typically 20 to 30% too narrow, by our tests."], "structure": {"cell": {"a": 8.299, "b": 7.953, "c": 12.043, "beta": 133.14}, "sites": [["Ga", "4e", 0.1293, 0.0328, 0.3845], ["As", "4e", 0.1393, 0.2417, 0.6449], ["S", "4e", 0.2189, 0.7255, 0.9997], ["S", "4e", 0.2451, 0.011, 0.7772], ["S", "4e", 0.2504, 0.2284, 0.0261], ["S", "4e", 0.2807, 0.0297, 0.2825]], "relaxed_in": "r²SCAN+rVV10", "before_relaxation": {"source": "a guess, made by putting other elements into another crystal's structure, and relaxing or resizing it with learned potentials", "space_group": "P2_1/c", "cell": {"a": 8.648, "b": 8.236, "c": 12.216, "beta": 132.05}, "sites": [["Ga", "4e", 0.1167, 0.0418, 0.3808], ["As", "4e", 0.1349, 0.2305, 0.6491], ["S", "4e", 0.2019, 0.7119, 0.9878], ["S", "4e", 0.2354, 0.005, 0.7745], ["S", "4e", 0.2386, 0.2362, 0.0296], ["S", "4e", 0.2721, 0.0514, 0.2867]]}}, "values": {"formation_energy_eV_per_atom": -0.337, "energy_above_hull_meV_per_atom": 75, "cohesive_energy_eV_per_atom": 3.4, "band_gap_eV": 1.98, "gap_is_direct": false, "least_direct_gap_eV": 2.0, "density_g_per_cm3": 3.12, "volume_Å3_per_atom": 24.17, "magnetic_order": "none", "dimensions_of_bonding": 2, "is_polar": false, "nearest_neighbours_Å": {"As–S": 2.18, "Ga–S": 2.28}, "neighbours": {"Ga": "4 S (2 at 2.28 and 2 at 2.30 Å) [GaS₄ tetrahedron, angles 94 to 120°]", "As": "4 S (3 at 2.18 and 1 at 2.19 Å) [AsS₄ tetrahedron, angles 99 to 116°]", "S1": "1 As at 2.19 Å and 1 Ga at 2.30 Å (As–S–Ga 83°)", "S2": "1 As at 2.18 Å and 1 Ga at 2.30 Å (As–S–Ga 83°)", "S3": "1 As at 2.18 Å and 1 Ga at 2.28 Å (As–S–Ga 103°)", "S4": "1 As at 2.18 Å and 1 Ga at 2.28 Å (As–S–Ga 101°)"}, "lowest_mixture_of_other_formulas": [{"formula": "As2S3", "space_group": "P2_1/c", "share_of_atoms": 0.417, "formation_energy_eV_per_atom": -0.172, "structure_is_from": "the Materials Project"}, {"formula": "Ga2S3", "space_group": "Cc", "share_of_atoms": 0.417, "formation_energy_eV_per_atom": -0.816, "structure_is_from": "the Materials Project"}, {"formula": "S", "share_of_atoms": 0.167}], "energy_above_that_mixture_meV_per_atom": 75}, "notes_on_the_results": {"notes": ["Through its 4 S, Ga shares an edge with 1 As, and corners with 2 As. Through its 4 S, As shares an edge with 1 Ga, and corners with 2 Ga.", "The strongest bonds, judged by their lengths, form layers, and the shortest contact between those is S–S at 3.41 Å.", "The formation energy is relative to α-Ga, grey As and orthorhombic S₈.", "No moments survive from a start with parallel spins.", "The band gap is indirect, from the zone-boundary point k = (0.5, 0, 0) to a point near k = (0.05, 0, 0.19). The least direct gap lies at a point near k = (0.09, 0, 0.1). Here k is in the reciprocal axes of the conventional cell."]}, "run_times": {"relaxation_and_ground_state": ["The learned potential PET-MAD, first guess at the structure, which DFT may not use (24 atoms): 11 s on 4 vCPUs (Intel Xeon).", "r²SCAN+rVV10 single point (24 atoms, 3×3×3 k-mesh, spin-polarised): 8 s on 16 vCPUs (AMD EPYC).", "r²SCAN+rVV10 relaxation, 2 runs (24 atoms): 18 s (72 k-points, 2 steps) and 20 s (3×3×3 k-mesh, 10 steps) on 16 vCPUs (AMD EPYC).", "r²SCAN+rVV10 single point with band energies, 3 runs (24 atoms, 3×3×3 k-mesh): from 9 s (bands at 10 k-points) to 18 s (bands at 54 k-points) on 16 vCPUs (AMD EPYC), summing to 38 s.", "Together these used 23 vCPU-minutes."]}}